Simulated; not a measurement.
{"formula": "LiLaGe2", "space_group": "Pnma", "property": "Seebeck coefficient against doping and temperature", "of": {"carriers": "holes"}, "method": {"name": "Boltzmann equation at a constant relaxation time, on r²SCAN's bands with spin–orbit coupling", "program": "The DFT code and BoltzTraP2 26.3.1", "known_error": "In our tests on six undoped semimetals at 300 K, it had the wrong sign in four, and missed the measured coefficients by 9 to 177 μV/K. In later tests with the DFT code on ScAs and WSi₂, whose bands overlap by over 1 eV, it had the right signs, and missed their small coefficients by up to 7 μV/K. Our only test on a doped crystal whose bands overlap by over 0.1 eV in r²SCAN was Cu₃SbSe₄, which is really a semiconductor, and there it missed measured coefficients by up to 340 μV/K. Our checks add no k-points between the lines that a note describes, so a value can occasionally be off by several times what they show, above all where many bands cross near an edge, as in a supercell."}, "notes": ["Each mass is that of one parabolic band with as many holes and the same conductivity or Seebeck coefficient. Those are of the holes alone, and count the undoped crystal's own among them.", "The values without an axis are for grains of all orientations side by side.", "While one sign of carrier conducts, the coefficient depends on how the relaxation time changes with energy, and not on its length. The second set of values has scattering in proportion to the density of states, which in doped crystals missed measurements by more, nearly always falling short, and sometimes had the wrong sign. Among undoped semimetals it had the measured sign in CoSi, NbP, NbAs, TaAs and ScAs, but on r²SCAN's bands not in Fe₂VAl.", "Doping only moves the Fermi level in the static crystal's bands, which is crude at 10²¹ per cm³. Phonon drag and polarons are left out, and whether the crystal can be so doped or so heated isn't calculated."], "caution": "Some of these results are doubtful; see the notes after them.", "structure": {"cell": {"a": 7.907, "b": 4.012, "c": 10.915}, "sites": [["Li", "4c", 0.0064, 0.25, 0.1113], ["La", "4c", 0.3613, 0.25, 0.8662], ["Ge", "4c", 0.282, 0.25, 0.5706], ["Ge", "4c", 0.3394, 0.25, 0.1815]], "relaxed_in": "r²SCAN", "starting_structure": "a measured one from the Crystallography Open Database"}, "values": {"net_doping_per_cm3": [1e+18, 1e+19, 1e+20, 1e+21], "seebeck_coefficient_microvolt_per_K": {"300 K": [5, 5, 6, 6], "600 K": [4, 4, 4, 2], "900 K": [-6, -6, -5, -5]}, "seebeck_coefficient_with_scattering_by_density_of_states_microvolt_per_K": {"300 K": [1, 1, 1, -4], "600 K": [-9, -9, -8, -5], "900 K": [-11, -11, -11, -5]}, "seebeck_coefficient_by_axis_microvolt_per_K": {"a": {"300 K": [-12, -12, -13, -14], "600 K": [-19, -19, -20, -30], "900 K": [-34, -34, -35, -45]}, "b": {"300 K": [12, 12, 12, 10], "600 K": [11, 11, 12, 12], "900 K": [3, 3, 4, 8]}, "c": {"300 K": [6, 6, 8, 11], "600 K": [7, 7, 7, 3], "900 K": [-1, -1, -1, -8]}}, "conductivity_over_relaxation_time_1e18_per_ohm_m_s": {"300 K": [81, 81, 82, 89], "600 K": [83, 83, 83, 86], "900 K": [85, 85, 85, 85]}, "conductivity_over_relaxation_time_by_axis_1e18_per_ohm_m_s": {"a": {"300 K": [57, 57, 56, 49], "600 K": [56, 56, 55, 48], "900 K": [55, 55, 54, 47]}, "b": {"300 K": [140, 140, 140, 170], "600 K": [150, 150, 150, 160], "900 K": [150, 150, 150, 160]}, "c": {"300 K": [45, 45, 45, 53], "600 K": [47, 47, 47, 50], "900 K": [47, 47, 47, 47]}}, "undoped_seebeck_coefficient_microvolt_per_K": {"300 K": 5, "600 K": 4, "900 K": -6}, "undoped_seebeck_coefficient_with_scattering_by_density_of_states_microvolt_per_K": {"300 K": 1, "600 K": -9, "900 K": -11}, "undoped_seebeck_coefficient_by_axis_microvolt_per_K": {"a": {"300 K": -12, "600 K": -19, "900 K": -34}, "b": {"300 K": 12, "600 K": 11, "900 K": 3}, "c": {"300 K": 6, "600 K": 7, "900 K": -1}}, "undoped_conductivity_over_relaxation_time_1e18_per_ohm_m_s": {"300 K": 81, "600 K": 83, "900 K": 85}, "undoped_conductivity_over_relaxation_time_by_axis_1e18_per_ohm_m_s": {"a": {"300 K": 57, "600 K": 56, "900 K": 55}, "b": {"300 K": 140, "600 K": 150, "900 K": 150}, "c": {"300 K": 45, "600 K": 47, "900 K": 47}}, "undoped_carriers_of_each_sign_per_cm3": {"300 K": 8.3e+20, "600 K": 8.8e+20, "900 K": 9.9e+20}, "fermi_level_below_the_valence_band_top_eV": {"300 K": [0.2, 0.2, 0.21, 0.28], "600 K": [0.19, 0.2, 0.2, 0.28], "900 K": [0.19, 0.19, 0.2, 0.28]}, "conductivity_mass_in_electron_masses": {"300 K": [0.6, 0.6, 0.62, 0.7], "600 K": [0.64, 0.64, 0.65, 0.77], "900 K": [0.72, 0.73, 0.74, 0.86]}, "seebeck_mass_in_electron_masses": {"300 K": [1.3, 1.3, 1.3, 1.2], "600 K": [1.2, 1.2, 1.2, 0.99], "900 K": [1.1, 1.1, 1.1, 0.88]}, "highest_power_factor_over_relaxation_time_1e10_W_per_m_K2_s": {"300 K": 0.52, "600 K": 0.19}, "doping_at_that_power_factor_per_cm3": {"300 K": 6e+20, "600 K": 4e+20}, "seebeck_coefficient_at_that_power_factor_microvolt_per_K": {"300 K": 8, "600 K": 5}, "overlap_of_these_bands_eV": 0.5}, "ground_state": {"method": "r²SCAN", "program": "dft", "energy_above_hull_meV_per_atom": 0, "magnetic_order": "none"}, "notes_on_the_results": {"notes": ["The undoped crystal's own electrons and holes change the coefficient by 10 μV/K or more up to 10²¹ per cm³ at 300 K, up to 10²¹ at 600 K and up to 10²¹ at 900 K, and the second set's often at heavier doping and lower temperature too. Those values, of which some even have their sign reversed, hang on the overlap, and on giving electrons and holes the same relaxation time. r²SCAN can close a real gap. HSE06 gives these bands no gap.", "The bands have an overlap of 0.50 eV, against an overlap of 0.50 eV without spin–orbit coupling. A narrow gap or an overlap can change much with the method, and these results with it. r²SCAN puts empty f bands too low and filled ones too high, so these results would be unreliable if the narrow f bands of La lay near a band edge, which this calculation doesn't tell.", "Within 0.3 eV of their top, the valence bands have maxima at a point near k = (0.15, 0.03, 0.19) (4 valleys), at a point near k = (0.12, 0.11, 0.11) (4 valleys, 0.04 eV lower), at a point near k = (0, 0.09, 0.5) (2 valleys, 0.14 eV lower) and at a point near k = (0.5, 0.1, 0) (one valley, 0.24 eV lower). Here k is in the reciprocal axes of the conventional cell. Valleys with a barrier of under 15 meV between them count as one. Where two bands cross, the interpolation can make the crossing look like a valley.", "The sums count the calculated bands' states within 1.2 eV of the band edges, with BoltzTraP2's limit on the Fermi function's argument (fd._FD_XMAX) set to 60. For the second set, our script finds the mean squared velocity at each energy in bins of 0.005 meV, on up to eight randomly shifted k-meshes.", "BoltzTraP2 interpolated the bands from 1,673 k-points that symmetry leaves distinct, and misses further points near the edges by about 3 meV. The crystal's lattice planes lie up to 10.9 Å apart, so each k-point near a band edge was put on a line of 12 across the zone, at right angles to those planes. As a check, the sums were repeated with lines of half as many, and with a Fourier series that is smoother from one line to the next, and on a coarser mesh of the interpolated bands, each time with other random shifts. That changes the given tables of Seebeck coefficients and conductivities by 3% or less, with a coefficient's size taken as at least 86 μV/K and at most 500.", "If the real crystal has a gap, even HSE06 may leave it too narrow or closed, since the structure was relaxed without one, which can move the bonds that set it.", "The undoped values hang on the overlap, and the coefficient above all on the assumption that electrons and holes have the same relaxation time. At 600 K the two sets disagree even in its sign, so the bands alone don't settle it.", "The highest power factor is sought among the dopings of 10¹⁷ to 10²¹ per cm³ that give the coefficient the carriers' own sign, and leave the Fermi level within 0.5 eV of the overlap. At 900 K there is no such doping. At 300 and 600 K its coefficient is under 100 μV/K in size, so the carriers' own conduction of heat would leave a poor thermoelectric.", "The remaining notes are on the crystal's structure and ground state.", "Learned potentials relaxed some other structures of this formula and put them higher, and DFT didn't calculate them, so one may still be lower."]}, "run_times": {"this_property": ["r²SCAN+SOC single point with band energies, 6 runs (16 atoms, 162 k-points): from 57 s (bands at 128 k-points) to 3.2 min (bands at 184 k-points) on 16 vCPUs, summing to 11 min.", "r²SCAN+SOC single point with band energies, 5 runs (16 atoms, 162 k-points): from 4.0 min (bands at 200 k-points) to 18 min (bands at 199 k-points) on 16 vCPUs (Intel Xeon), summing to 45 min.", "BoltzTraP2, band interpolation and Boltzmann transport, 4 runs (16 atoms, 14 bands): from 39 s to 81 s (both of those: 1,673 irreducible k-points) on 4 vCPUs (Intel Xeon), summing to 4.1 min.", "BoltzTraP2, band interpolation and search for valleys (16 atoms, 14 bands, 681 irreducible k-points): 10 s on 4 vCPUs (Intel Xeon).", "Together these used 15 vCPU-hours."]}}